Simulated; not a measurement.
{"formula": "Sr5Ti2N6", "space_group": "C2/c", "property": "point defect", "of": {"defect": "C on N's site", "site": ["N", "8f", 0.2121, 0.1044, 0.4266]}, "method": {"name": "r²SCAN supercell at one k-point, searched from several starting structures in PBEsol, corrected for its size, and set against HSE06's band edges", "program": "VASP 6.6.1, with our DFT code for the band edges and the permittivity, our DFT code for the search for higher spins, and pydefect 0.10.1 for the correction", "known_error": "Twenty-four acceptors' levels were 0.26 eV from measured ones on average, and mostly too deep; formation energies were 0.5 eV off for Schottky and Frenkel pairs, nearly all in halides, and a like calculation of neutral oxygen vacancies was 0.8 eV off."}, "notes": ["N₂ is taken as no richer than at 1000 K and 1 bar, and all else is at 0 K.", "The remaining notes are on the crystal's structure and ground state.", "The gap in r²SCAN is typically 20 to 30% too narrow, by our tests."], "caution": "The crystal's structure or ground state is in some doubt; see the notes after the results.", "values": {"host_band_gap_eV": 2.59, "stable_charges": null, "transition_levels": [{"charges": "+1/0", "above_valence_band_eV": null, "below_conduction_band_eV": null}, {"charges": "0/-1", "above_valence_band_eV": 1.26, "below_conduction_band_eV": 1.33}], "formation_energy_with_fermi_level_at_valence_band_top_eV": {"+1": null, "0": 2.55, "-1": 3.81}, "formation_energy_with_fermi_level_in_mid_gap_eV": 2.51, "growth_for_these_energies": {"favours_the_defect": "most", "chemical_potentials_from_elements_at_0_K_eV": {"C": -0.53, "N": -1.58}, "in_equilibrium_with": ["the phases into which the crystal would decompose, in its place", "solid Sr₄TiN₄ from the Materials Project", "solid SrTiN₂ from the Materials Project", "solid Sr₂N from the Materials Project", "solid SrCN₂ from the Materials Project"]}, "unpaired_electrons": {"+1": null, "0": 1, "-1": 0}, "capture_of_a_carrier": {"charge_before": 0, "captures": "electron", "zero_phonon_line_eV": 1.33, "relaxation_energy_eV": 0.54, "mean_phonon_energy_meV": 59, "huang_rhys_factor": 9.0, "classical_barrier_to_nonradiative_capture_eV": 0.29, "emission_peak_if_radiative_eV": 0.79, "emission_width_at_300_K_eV": 0.47}}, "structure": {"cell": {"a": 10.581, "b": 6.826, "c": 13.593, "beta": 101.83}, "sites": [["Sr", "4e", 0, 0.1426, 0.25], ["Sr", "8f", 0.0402, 0.2371, 0.0012], ["Sr", "8f", 0.1559, 0.3812, 0.7213], ["Ti", "8f", 0.224, 0.3905, 0.4285], ["N", "8f", 0.0555, 0.4847, 0.3761], ["N", "8f", 0.1479, 0.0261, 0.6444], ["N", "8f", 0.2121, 0.1044, 0.4266]], "relaxed_in": "r²SCAN", "starting_structure": "a calculated one from the Materials Project"}, "ground_state": {"method": "r²SCAN", "program": "our DFT code", "energy_above_hull_meV_per_atom": 35, "magnetic_order": "none"}, "notes_on_the_results": {"notes": ["Charges from +1 to −1 were calculated, in a supercell of 78 atoms whose images lie 10.6 Å apart. There, at one mean-value k-point, away from Γ, VASP relaxed ten defect structures with PBEsol, and then, with r²SCAN, the best at each charge that the defect held. A relaxation stops, often at its first step in the second functional, once it is predicted to gain under 4 meV more in the first or 8 meV in the second, and that gain is counted. One that runs out of steps may have up to 50 meV left. The size correction (after Kumagai and Oba) uses a static permittivity of 15.0 to 19.2 by axis. Of three sites it is on the one that is lowest at a charge of −1, by 0.40 and 0.62 eV in PBEsol. Its other charges were started only there, and on another site its levels may differ.", "Aligned by the mean electrostatic potential, HSE06's valence-band top lies 0.44 eV below r²SCAN's, and its conduction-band bottom 0.11 eV above r²SCAN's, whose gap is 2.04 eV with the supercell's settings. Unless it is said below, a deep level stays put while those edges move, so its depth changes by that edge's shift.", "At a charge of −1, it has 2 Ti at 2.01 to 2.05 Å and 1 Sr at 2.74 Å, where N had 2 Ti at 1.95 Å and 1 Sr at 2.67 Å. At a charge of 0, with one unpaired electron and 46% of the atoms' spin on one C, it has 2 Ti at 2.07 to 2.12 Å and 1 Sr at 2.74 Å, where N had 2 Ti at 1.95 Å and 1 Sr at 2.67 Å. At a charge of +1, with two unpaired electrons and 50% of the atoms' spin on one C, it has 2 Ti at 2.07 to 2.15 Å and 1 Sr at 2.81 Å, where N had 2 Ti at 1.95 Å and 1 Sr at 2.67 Å.", "These energies put the crystal 20 meV per atom above its competing phases of other formulas, which is within the functional's error, so it is taken as level with them, which narrows the chemical potentials' range or fixes them.", "Where a closed shell's last filled and first empty orbitals lay close in energy and were at least partly localised, our DFT code relaxed it in r²SCAN both without spin and as a triplet. For the charge of +1, where they lay 0.27 eV apart, the triplet was then relaxed in VASP too, and there it lies 0.12 eV lower than the closed shell, and so takes its place. So the spin at +1 is unsure in r²SCAN. No state with opposed spins and no net moment was sought.", "At a charge of 0 the defect can capture an electron from the conduction-band bottom, which frees 1.33 eV. The atoms then move, by 2.0 amu^½ Å in mass-weighted distance, and give 0.54 eV to phonons, so the emission peaks at 0.79 eV. Of that relaxation, 0.21 eV is the correction for the cell's size, mostly for the ions' polarisation beyond it. The motion and its forces are only those within the cell. By the forces that set off that motion, the phonons' mean energy is 59 meV, and so the Huang–Rhys factor is 9.0. That makes the band 0.42 eV wide at half its height in the cold, and 0.47 eV at 300 K. The two states' parabolas cross 0.29 eV up, which is the classical barrier to capture without light. Any error in HSE06's gap passes into these energies. Stiff modes rule the phonons' mean energy, so the Huang–Rhys factor is a lower bound. In our tests in GaN, this method's emission peaks were 0.15 to 0.9 eV too low.", "This method gives each carrier all of its band edge's move from r²SCAN to HSE06, or none of it, though a carrier may really take a part. Carriers that several atoms near the defect share are given none, which may leave the calculated state too low at a charge of +1 and 0. So the energy at a charge of +1 turns on that, and isn't settled. That leaves the list of stable charges and the level (+1/0) unsettled.", "Each charge's spin was chosen at a k-point that splits degenerate levels, and in PBEsol unless another came close there or a triplet was run as above, so a higher one may be the true one. Only the nearest neighbours are listed, so longer bonds may be left out. HSE06 often makes so wide a gap too narrow, by a few tenths of an eV or, in the widest, by over 2 eV, so levels may lie further from one edge or both than is given, and one just inside the true gap may be missed. The edges' error also passes into the formation energies of charged states, and of those with a shallow or localised carrier.", "With two or more holes, this defect may have a lower structure than the search found, since the atoms around it can then bond or move in more ways than were tried. So the values that this is likeliest to change aren't given, and the others are for the structures that were found.", "The remaining notes are on the crystal's structure and ground state.", "The crystal lies 35 meV per atom above another structure of this formula, one built by analogy with a form of Ba₅Ti₂N₆, in space group P-1."]}, "run_times": {"this_property": ["Our DFT code, r²SCAN single point (26 atoms, 24 k-points): 22 s on 4 vCPUs (Intel Xeon).", "Our DFT code, HSE06 single point with band energies (26 atoms, 30 k-points, bands at 1 k-point): 3.3 min on 32 vCPUs (Intel Xeon).", "Our DFT code, r²SCAN single point with band energies (26 atoms, 42 k-points, bands at 4 k-points): 16 s on 16 vCPUs (Intel Xeon).", "Our DFT code, r²SCAN DFPT Γ-point phonons, permittivity and Born charges with their ground state (26 atoms, 32 k-points, further k-points of its own for the field's response): 3.8 min on 16 vCPUs (Intel Xeon).", "pydefect, finite-size charge corrections, 20 runs: 2 to 3 s each on 4 vCPUs, summing to 46 s.", "Our DFT code, r²SCAN relaxation of a supercell's atoms, to compare its spins, 2 runs (78 atoms, 1 k-point): 4.6 min (2 steps) and 14 min (spin-polarised, 4 steps) on 4 vCPUs (Intel Xeon).", "Its runs, timed or not, include those on the perfect crystal, and any on an element, but not those behind its hull of competing phases."]}}